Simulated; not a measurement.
{"formula": "Tl", "space_group": "P6_3/mmc", "property": "the elastic constants, and the bulk, shear and Young's moduli", "method": {"name": "small strains, starting from the crystal as relaxed in revTPSS", "program": "VASP 6.6.1", "run_in": "revTPSS", "as_run": ["VASP strained the relaxed crystal, in revTPSS."], "in_general": "The cell is strained slightly along each independent direction, its atoms are relaxed, and the elastic constants are read from the stresses, in the ground state's own method and magnetic order. The moduli are Hill's means for a dense polycrystal at 0 K. They say how a perfect crystal gives at first, and nothing of when it yields or breaks. Our DFT code, VASP or ABINIT gives the forces and stresses, and our own scripts fit the constants to them. Outside our DFT code they also relax the atoms, and they correct VASP's stress for its cutoff."}, "notes": ["VASP strained the relaxed crystal, in revTPSS."], "values": {"bulk_modulus_in_GPa": 37, "shear_modulus_in_GPa": 8, "Young's_modulus_in_GPa": 23}, "structure": {"cell": {"a": 3.463, "c": 5.514}, "sites": [["Tl", "2c", "1/3", "2/3", 0.25]], "relaxed_in": "revTPSS", "starting_structure": "a measured one from the Crystallography Open Database"}, "notes_on_the_results": {"notes": ["Elastic constants in GPa (atoms relaxed under strains of about 2%, x along a and y in the plane of a and b): C₁₁ = 44.5, C₁₂ = 34.7, C₁₃ = 27.9, C₃₃ = 62.2, C₄₄ = 9.5.", "A polycrystal, by Hill's mean: bulk modulus 36.8 GPa, shear modulus 8.1 GPa, Young's modulus 22.5 GPa, Poisson's ratio 0.40."]}, "run_times": {"this_calculation": ["The learned potential PET-OMat, finite-difference Hessian to precondition DFT's relaxation, 4 runs (2 atoms): 1 to 11 s each on 4 vCPUs (AMD EPYC), summing to 24 s.", "VASP, revTPSS relaxation in a fixed cell for the elastic constants, 2 runs (2 atoms, 8,640 k-points, 1 step): 89 to 90 s each on 16 vCPUs (AMD EPYC).", "VASP, revTPSS relaxation in a fixed cell for the elastic constants, 2 runs (2 atoms, 8,640 k-points): 11 min (4 steps) and 12 min (3 steps) on 32 vCPUs.", "Together these used 13 vCPU-hours."]}}